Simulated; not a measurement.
{"formula": "Ca2Rh4GaAs3", "space_group": "P-4m2", "property": "Bader charges", "method": {"name": "r²SCAN, with Bader's analysis of the density", "program": "our DFT code", "known_error": "In our tests on over 100 crystals, our DFT code's and VASP's mean charges of an element differed by 0.01 e in the median, and by about 0.3 e at most, in perchlorates, where our DFT code's match a calculation with all the electrons."}, "notes": ["Sites are numbered by element in the order of the structure's list, and are given only where an element's atoms differ by 0.05 e or more.", "A Bader charge is not an oxidation state: in a salt it's usually smaller, and in an alloy it also counts how the atoms share the space.", "Our own script averages the atoms' charges, and gives any maximum of the density on a bond between two like atoms of a non-metal or metalloid to those atoms.", "Electrons between the atoms, as in an electride, count as an atom's unless the density has a maximum there."], "structure": {"cell": {"a": 4.143, "c": 10.286}, "sites": [["Ca", "2g", 0, 0.5, 0.2529], ["Rh", "1a", 0, 0, 0], ["Rh", "1b", 0.5, 0.5, 0], ["Rh", "2g", 0, 0.5, 0.6324], ["Ga", "1c", 0.5, 0.5, 0.5], ["As", "1d", 0, 0, 0.5], ["As", "2g", 0, 0.5, 0.8651]], "relaxed_in": "r²SCAN", "starting_structure": "a calculated one from the Alexandria database"}, "values": {"mean_charges_e": {"Ca": 1.42, "Rh": -0.59, "Ga": 0.44, "As": -0.31}, "charges_of_unlike_sites_e": {"Rh1": -0.34, "Rh2": -0.34, "Rh3": -0.84}, "mean_basin_volumes_Å3": {"Ca": 13.2, "Rh": 19.8, "Ga": 14.4, "As": 18.9}}, "ground_state": {"method": "r²SCAN", "program": "our DFT code", "energy_above_hull_meV_per_atom": 50, "magnetic_order": "none"}, "run_times": {"this_property": ["Our DFT code, r²SCAN single point with Bader charges (10 atoms, 486 k-points): 92 s on 4 vCPUs (Intel Xeon)."]}}